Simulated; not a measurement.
{"formula": "AsI", "space_group": "C2/m", "property": "orbital make-up of the electronic states", "method": {"name": "r²SCAN+rVV10, with Löwdin's projections of the states", "program": "our DFT code", "known_error": "In our tests on 61 crystals, our DFT code and VASP agreed within 0.05 eV on a centre and 1 point on a share nine times in ten, but another choice of orbitals often changes a share by 10 to 60% of itself, and typically moves a centre by 0.1 eV, or by 0.3 for an early metal's d and 0.7 for a metal's p."}, "notes": ["Our DFT code projects the states on free atoms' orbitals, made orthogonal by Löwdin's method, and our own script averages over energy, so counts and shares are approximate.", "A shell's centre is the mean energy of the middle 80% of its filled states, over all its element's atoms, and its marks are the means around their 10% and 90% points. Its count includes its share of the bonds, so a formally empty shell has one too.", "Energies are from the valence-band top, and states are counted down to −17 eV. A shell may have gaps between its marks, so its centre is a mean and needn't be a level. Weight in a distant band can pull a mark far out, and the centre too.", "The shares of the highest filled and the lowest empty state are means over any states that are degenerate with them. Those within 0.3 eV can differ, since a flatter band nearby can outweigh that state.", "The rest of the states lies in shells that aren't named, such as most elements' outer s, or in no orbital, as between the atoms.", "These states are calculated without spin–orbit coupling, which would split I 5p."], "caution": "The crystal's structure or ground state is in some doubt; see the notes after the results.", "structure": {"cell": {"a": 14.281, "b": 3.897, "c": 9.616, "beta": 103.7}, "sites": [["As", "4i", 0.1931, 0, 0.0044], ["As", "4i", 0.2085, 0, 0.2722], ["I", "4i", 0.1432, 0, 0.6285], ["I", "4i", 0.4409, 0, 0.7832]], "relaxed_in": "r²SCAN+rVV10", "starting_structure": "a calculated one from the Alexandria database"}, "values": {"filled_shells": {"As 4s": {"electrons_per_atom": 1.9, "centre_eV": -10.28, "lower_mark_eV": -13.7, "upper_mark_eV": -3.4}, "As 4p": {"electrons_per_atom": 3.0, "centre_eV": null, "lower_mark_eV": null, "upper_mark_eV": -0.9}, "I 5p": {"electrons_per_atom": 5.1, "centre_eV": -2.58, "lower_mark_eV": -4.9, "upper_mark_eV": -1.1}}, "shares_within_0.3_eV_of_the_valence_band_top_percent": {"As 4p": 51, "I 5p": 36, "As 4s": 11, "the rest": 2}, "shares_within_0.3_eV_of_the_conduction_band_bottom_percent": {"As 4p": 64, "I 5p": 20, "As 4s": 7, "the rest": 9}, "shares_of_the_highest_filled_state_percent": {"As 4p": 50, "I 5p": 34, "As 4s": 13, "the rest": 3}, "shares_of_the_lowest_empty_state_percent": {"As 4p": 66, "I 5p": 16, "As 4s": 8, "the rest": 10}}, "ground_state": {"method": "r²SCAN+rVV10", "program": "our DFT code", "energy_above_hull_meV_per_atom": 40, "magnetic_order": "none"}, "notes_on_the_results": {"notes": ["Part of As 4p lies far down, among the s bands, which pull its lower mark down to −9.1 eV, and can pull its centre too, which comes out at −3.46 eV, so neither is given as a value.", "The remaining notes are on the crystal's structure and ground state.", "At its size, the gap in r²SCAN+rVV10 is typically 20 to 40% too narrow, by our tests, and can be under half the real one."]}, "run_times": {"this_property": ["Our DFT code, r²SCAN+rVV10 single point with density of states (8 atoms, 192 k-points, 1,350-point k-mesh for the density of states): 53 s on 16 vCPUs (Intel Xeon)."]}}